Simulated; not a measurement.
{"formula": "MgTi2Fe8Ga", "space_group": "R3m", "property": "magnetic moments under pressure", "method": {"name": "r²SCAN, from cells of slightly less and more volume with the shape and atoms relaxed, at 0 K", "program": "dft", "known_error": "In our tests of r²SCAN on three strongly magnetic metals, the net moment's fall with pressure was within 12% of the measured one in two of them, but three times too small in YFe₂, and in 29 crystals whose d ln m/d ln V was 1 or more, another meta-GGA found no magnetic order in half, and typically differed by a factor of two in the rest."}, "notes": ["The remaining notes are on the crystal's structure and ground state.", "r²SCAN puts the magnetic metals Cr, Fe and Co too low in energy beside many of their compounds, so one that has been made can seem unstable, most of all where that element is among its competing phases.", "r²SCAN can give a metal moments that are too large, or that the real one lacks, and can choose the wrong order."], "values": {"log_moment_slope_with_log_volume": 1.61, "hydrostatic_bulk_modulus_GPa": 112}, "structure": {"cell": {"a": 4.804, "c": 23.537}, "sites": [["Mg", "3a", 0, 0, 0], ["Ti", "3a", 0, 0, 0.1264], ["Ti", "3a", 0, 0, 0.6234], ["Fe", "3a", 0, 0, 0.3128], ["Fe", "3a", 0, 0, 0.8128], ["Fe", "9b", 0.1658, 0.8342, 0.3966], ["Fe", "9b", 0.1664, 0.8336, 0.895], ["Ga", "3a", 0, 0, 0.5]], "relaxed_in": "r²SCAN", "starting_structure": "a calculated one, made by putting other elements into a structure from the Materials Project or the Crystallography Open Database and relaxing it with the learned potential PET-OMat"}, "ground_state": {"method": "r²SCAN", "program": "dft", "energy_above_hull_meV_per_atom": 82, "magnetic_order": "ferrimagnetic"}, "notes_on_the_results": {"notes": ["With 2% less and more volume (steps of 0.02 in ln V), and the shape and atoms relaxed, in the same magnetic order, the pressure changes by +2.42 and −2.06 GPa, which is a bulk modulus of 112 GPa. Each 1% of volume changes a by 0.34% and c by 0.33%.", "The integral of the spin density's size, which is 1.97 μB per atom, changes by −3.21% when squeezed and by +3.24% when stretched, so d ln m/d ln V is 1.61. The net moment changes by −0.364 and +0.425 μB per formula unit."]}, "run_times": {"this_property": ["r²SCAN relaxation in a fixed cell, 5 runs (12 atoms, 500 k-points, spin-polarised, 3 steps): 29 to 42 s each on 16 vCPUs, summing to 3.0 min."]}}